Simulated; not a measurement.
{"formula": "La6Ti3S14", "space_group": "P3", "property": "Bader charges", "method": {"name": "r²SCAN, with Bader's analysis of the density", "program": "our DFT code", "known_error": "In our tests on over 100 crystals, our DFT code's and VASP's mean charges of an element differed by 0.01 e in the median, and by about 0.3 e at most, in perchlorates, where our DFT code's match a calculation with all the electrons."}, "notes": ["Sites are numbered by element in the order of the structure's list, and are given only where an element's atoms differ by 0.05 e or more.", "A Bader charge is not an oxidation state: in a salt it's usually smaller, and in an alloy it also counts how the atoms share the space.", "Our own script averages the atoms' charges, and gives any maximum of the density on a bond between two like atoms of a non-metal or metalloid to those atoms.", "The remaining notes are on the crystal's structure and ground state.", "r²SCAN can choose the wrong magnetic order, or give one to a crystal that really has none."], "caution": "The crystal's structure or ground state is in some doubt; see the notes after the results.", "values": {"mean_charges_e": {"La": 1.94, "Ti": 1.71, "S": -1.2}, "charges_of_unlike_sites_e": {"Ti1": 1.8, "Ti2": 1.8, "Ti3": 1.52, "S1": -1.17, "S2": -1.17, "S3": -1.12, "S4": -1.12, "S5": -1.28, "S6": -1.28}, "mean_basin_volumes_Å3": {"La": 20.9, "Ti": 10.2, "S": 28.1}}, "structure": {"cell": {"a": 10.378, "c": 5.892}, "sites": [["La", "3d", 0.0237, 0.4605, 0], ["La", "3d", 0.3084, 0.2064, 0.4978], ["Ti", "1a", 0, 0, 0.0764], ["Ti", "1b", "1/3", "2/3", 0.583], ["Ti", "1c", "2/3", "1/3", 0.7327], ["S", "1a", 0, 0, 0.6966], ["S", "1b", "1/3", "2/3", 0.203], ["S", "3d", 0.0807, 0.2294, 0.2226], ["S", "3d", 0.1864, 0.7492, 0.7282], ["S", "3d", 0.4266, 0.2473, 0.9674], ["S", "3d", 0.51, 0.0937, 0.5001]], "relaxed_in": "r²SCAN", "starting_structure": "a calculated one from the Alexandria database"}, "ground_state": {"method": "r²SCAN", "program": "our DFT code", "energy_above_hull_meV_per_atom": 16, "magnetic_order": "antiferromagnetic"}, "notes_on_the_results": {"notes": ["The remaining notes are on the crystal's structure and ground state.", "Without a U, the gap in r²SCAN of a compound with moments on an open d shell can be several times too narrow."]}, "run_times": {"this_property": ["Our DFT code, r²SCAN single point with Bader charges (46 atoms, 4×4×4 k-mesh, spin-polarised): 1.7 min on 16 vCPUs (AMD EPYC)."]}}